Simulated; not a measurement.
{"formula": "Pd2B", "space_group": "Pnnm", "property": "vacancy", "of": {"defect": "Pd vacancy", "charge": 0}, "method": {"name": "r²SCAN supercell, relaxed in a fixed cell", "program": "dft", "known_error": "In 25 pure metals the vacancy's energy was 0.3 eV from the measured one on average and up to 1.1 eV off; no alloy or metallic compound was checked, and of magnetic compounds only two oxides, whose O vacancies were 0.3 and 0.9 eV too high."}, "notes": ["It is in a supercell of 48 atoms that repeats every 9.4 Å.", "In the compound the chemical potential of Pd is at most its element's, and wherever it is lower, the vacancy costs less by as much."], "structure": {"cell": {"a": 4.701, "b": 5.147, "c": 3.145}, "sites": [["Pd", "4g", 0.2547, 0.3437, 0], ["B", "2a", 0, 0, 0]], "relaxed_in": "r²SCAN", "starting_structure": "a measured one from the Crystallography Open Database"}, "values": {"formation_energy_with_its_atom_put_in_its_element_eV": 2.2, "the_same_with_no_atom_moved_eV": 2.33, "element_as": "fcc Pd (space group Fm-3m, ferromagnetic in r²SCAN, unlike the real metal; the moments lower it by about 10 meV per atom)", "change_of_net_moment_muB": 0.0}, "ground_state": {"method": "r²SCAN", "program": "dft", "energy_above_hull_meV_per_atom": 0, "magnetic_order": "none"}, "notes_on_the_results": {"notes": ["Relaxing moves the nearest atoms: 3 B by 0.02 Å outwards on average.", "A learned potential (PET-OMat) gave DFT its first guess. It also pushed the atoms around this vacancy to look for other minima, and the lowest that it reached in that way led DFT to a higher form. Also relaxed: the same site from a pushed guess, 0.43 eV higher (its largest move is B's 1.13 Å and its shortest new contact is B–B at 1.75 Å)."]}, "run_times": {"this_property": ["The learned potential PET-OMat, relaxations of a supercell with a vacancy (47 atoms, 1 defect position): 38 s on 16 vCPUs (AMD EPYC).", "r²SCAN relaxation in a fixed cell, 3 runs (3×3×3 k-mesh, 4 steps): from 33 s (47 atoms) to 38 s (48 atoms) on 16 vCPUs (AMD EPYC), summing to 1.8 min.", "r²SCAN single point, 6 runs (47 atoms): from 27 s (3×3×3 k-mesh) to 2.5 min (6×6×6 k-mesh) on 16 vCPUs (AMD EPYC), summing to 6.2 min.", "r²SCAN single point, 2 runs (6 atoms): 5 s (216 k-points) and 13 s (1,728 k-points) on 4 vCPUs (AMD EPYC).", "Together these used 2.3 vCPU-hours.", "Its runs, timed or not, include those on the perfect crystal, but not any shared ones behind its element's energy."]}}